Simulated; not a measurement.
{"formula": "RbK2Au3Sb2", "space_group": "R-3m", "property": "relaxed structure and formation energy", "method": {"name": "r²SCAN+rVV10", "program": "our DFT code"}, "notes": ["A learned potential took the relaxation's first steps, and DFT finished it. No distortion of lower symmetry was looked for, except any that an order of spins or orbitals brings, so the crystal may be unstable against one.", "The values with spin–orbit coupling rest on a further run, with no atom moved. All the others leave it out. In our tests on six compounds, our DFT code and VASP differed by 0.01 eV per atom on average in the coupling's effect on the formation energy.", "The hull is built from a list of measured and predicted phases of these elements, in the same method. Most of those were relaxed by a learned potential and then loosely by DFT, which in a few left the potential's cell as it was.", "In our tests the cohesive energies of 22 transition metals missed by 0.4 eV per atom on average, and a compound carries its elements' errors in proportion.", "The formation energy is relative to bcc Rb, bcc K, fcc Au and rhombohedral Sb.", "Our list of phases has no other structure of this formula, so none was compared.", "Without spin–orbit coupling, a narrow gap in r²SCAN+rVV10 of a compound of Sb, Te, Hg or Tl can be too wide as well as too narrow.", "With spin–orbit coupling a gap in r²SCAN+rVV10 is usually too narrow, so it needn't be nearer the real one than the gap without."], "values": {"formation_energy_eV_per_atom": -0.521, "energy_above_hull_meV_per_atom": 0, "cohesive_energy_eV_per_atom": 2.98, "band_gap_eV": 1.13, "gap_is_direct": false, "least_direct_gap_eV": 1.18, "density_g_per_cm3": 6.88, "volume_Å3_per_atom": 30.09, "magnetic_order": "none", "formation_energy_with_spin_orbit_eV_per_atom": -0.51, "band_gap_with_spin_orbit_eV": 0.87, "least_direct_gap_with_spin_orbit_eV": 0.87, "dimensions_of_bonding": 3, "is_polar": false, "nearest_neighbours_Å": {"Au–Sb": 2.68, "K–K": 3.43, "Rb–Sb": 3.93}, "neighbours": {"Rb": "6 Sb at 3.93 Å, 6 Au at 4.02 Å and 6 K at 4.05 Å", "K": "1 K at 3.43 Å, 4 Sb (1 at 3.50 and 3 at 3.60 Å), 6 Au at 3.55 Å and 3 Rb at 4.05 Å", "Au": "2 Sb at 2.68 Å (180° apart), 4 Au at 3.11 Å, 4 K at 3.55 Å and 2 Rb at 4.02 Å", "Sb": "3 Au at 2.68 Å, 4 K (1 at 3.50 and 3 at 3.60 Å) and 3 Rb at 3.93 Å"}, "lowest_mixture_of_other_formulas": [{"formula": "K3Au3Sb2", "space_group": "R-3m", "share_of_atoms": 0.667, "formation_energy_eV_per_atom": -0.506, "structure_is_from": "the Materials Project"}, {"formula": "Rb3Au3Sb2", "space_group": "R-3m", "share_of_atoms": 0.333, "formation_energy_eV_per_atom": -0.511, "structure_is_from": "the Materials Project"}], "energy_above_that_mixture_meV_per_atom": -13}, "structure": {"cell": {"a": 6.213, "c": 21.608}, "sites": [["Rb", "3a", 0, 0, 0], ["K", "6c", 0, 0, 0.4205], ["Au", "9d", 0.5, 0, 0.5], ["Sb", "6c", 0, 0, 0.2586]], "relaxed_in": "r²SCAN+rVV10", "before_relaxation": {"source": "a calculated one from the Open Quantum Materials Database", "space_group": "R-3m", "cell": {"a": 6.425, "c": 21.857}, "sites": [["Rb", "3a", 0, 0, 0], ["K", "6c", 0, 0, 0.4194], ["Au", "9d", 0.5, 0, 0.5], ["Sb", "6c", 0, 0, 0.2565]]}}, "notes_on_the_results": {"notes": ["The relaxed crystal is itself among the listed phases, one from OQMD.", "No moments survive from a start with parallel spins.", "The band gap is indirect, from the zone-boundary point k = (0, 0.5, 1) to the zone-boundary point k = (0, 0, 1.5). The least direct gap lies at the zone-boundary point k = (0, 0, 1.5). Here k is in the reciprocal axes of the conventional cell."], "on_the_method": {"known_error": "On compounds with a large volume per atom in our tests, it missed measured formation enthalpies by 0.06 eV per atom and volumes by 1.7% on average. Its competing phases and elements may have used any of our builds. Put on one zero, their energies agreed within 0.13 meV per atom in nine of ten, but about one magnetic run in fifty ended in another state."}}, "run_times": {"relaxation_and_ground_state": ["The learned potential PET-MAD, first guess at the structure, which DFT may not use (8 atoms): 13 s on 4 vCPUs (AMD EPYC).", "Our DFT code, r²SCAN+rVV10 single point, 3 runs (8 atoms): from 6 s (196 k-points) to 11 s (50 k-points, spin-polarised) on 4 vCPUs (Intel Xeon), summing to 23 s.", "Our DFT code, r²SCAN+rVV10 relaxation (8 atoms, 50 k-points, 6 steps): 20 s on 4 vCPUs (Intel Xeon Platinum 8124M).", "Our DFT code, r²SCAN+rVV10 single point with band energies, 2 runs (8 atoms, 50 k-points): 6 s (bands at 26 k-points) and 19 s (bands at 49 k-points) on 4 vCPUs.", "Our DFT code, r²SCAN+rVV10+SOC single point with band energies, 2 runs (8 atoms, 25 k-points): 9 s (bands at 8 k-points) and 13 s (with a search for the band edges over many further k-points) on 4 vCPUs (AMD EPYC 9R45).", "Together these used 6.9 vCPU-minutes."]}}